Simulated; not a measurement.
{"series": "The residual resistivity of Rh (fcc) with Ga on sites of Rh", "what_changes": "their number", "about": "These values are gathered from the members' own records, and the series may have further members that aren't given here. A pair of members is compared in the methods that have both. The methods disagree on it if two put it in opposite orders, each by more than any stated margin, and it's otherwise too close to tell if one is within that margin. Signs are counted likewise. A percentage is null where the mean size is within the margin. Agreement between methods doesn't show that they're right.", "quantities": [{"quantity": "the residual resistivity, in µΩ·cm", "methods_and_checks": ["The Kubo–Greenwood formula on plane-wave DFT in VASP, with our own extrapolation from an added scattering rate η to none, in three random supercells of about 200 sites, with their atoms at rest after relaxations by a learned potential and then PBEsol. The cells' scatter leaves a value unsure by several per cent or more, in all the methods alike, so close members' order is unsure. We didn't calculate whether a crystal would hold so much disorder. We compared about 680 of our results with about 3 defects for each 100 sites, in PBEsol, with the dilute limit by another method and program, which they needn't match exactly. In hosts with ample carriers, about 530 defects with no spin gave a median of 0.99 times that limit, with four fifths between 0.78 and 1.22 times, and all between 0.3 and 2.5. Another 70 weak scatterers, whose limit is under 5 µΩ·cm, gave 0.8 to 2.3 times, and 34 that were run with spin 0.2 to 1.9. In semimetals and other hosts with few carriers, 46 gave 0.1 to 3.3 times. That leaves out the cases that we call unresolved and ten whose guests lay in another place, and no larger amount was compared. The functionals share these errors, so their spread is no bound on them. This method narrowly passed its lab check on crystals. r²SCAN (or PBEsol, for three with moments) was off by a factor of 1.32 on average, where our limit for passing is 1.35, against the measured residual resistivities of 21 crystals with 2 to 26% of vacancies or solutes. It gave 0.6 to 1.3 times the measured value, but 3.5 times for one nitride whose perfect crystal is unstable. It put in the right order all ten pairs that differ only in amount, and whose measured values differ by over 20%. None had interstitials or exchanged atoms, and none was of NiAl, TiN, Ru, Mo, Rh or Ir."], "members": [{"member": "2.9 for each 100 of all its sites", "r²SCAN": 9.4, "PBEsol": 9.7, "LDA": 9.7}, {"member": "12.0 for each 100 of all its sites", "r²SCAN": 41.5, "PBEsol": 41.1, "LDA": 40.8}], "agreement": {"margin": 2.0, "all methods": {"on_each_member's_sign": {"agree": 2, "disagree": 0}, "on_each_pair's_order": {"agree": 1, "disagree": 0}}, "PBEsol against r²SCAN": {"on_each_member's_sign": {"agree": 2, "disagree": 0}, "on_each_pair's_order": {"agree": 1, "disagree": 0}, "mean_difference": -0.05, "mean_absolute_difference_as_percent_of_the_mean_size": 1.4, "mean_absolute_difference_in_changes_between_members_as_percent_of_their_mean_size": 2.2}, "LDA against r²SCAN": {"on_each_member's_sign": {"agree": 2, "disagree": 0}, "on_each_pair's_order": {"agree": 1, "disagree": 0}, "mean_difference": -0.2, "mean_absolute_difference_as_percent_of_the_mean_size": 2.0, "mean_absolute_difference_in_changes_between_members_as_percent_of_their_mean_size": 3.1}}}]}